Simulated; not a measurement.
{"formula": "Hf2Mn3Fe", "space_group": "R-3m", "property": "vacancy", "of": {"defect": "Mn vacancy", "charge": 0}, "method": {"name": "r²SCAN supercell, relaxed in a fixed cell", "program": "dft", "known_error": "In 25 pure metals the vacancy's energy was 0.3 eV from the measured one on average and up to 1.1 eV off; no alloy or metallic compound was checked, and of magnetic compounds only two oxides, whose O vacancies were 0.3 and 0.9 eV too high."}, "notes": ["It is in an antiferromagnetic supercell of 48 atoms that repeats every 10.0 Å.", "In the compound the chemical potential of Mn is at most its element's, and wherever it is lower, the vacancy costs less by as much.", "The values leave out spin–orbit coupling.", "The remaining notes are on the crystal's structure and ground state.", "r²SCAN puts the magnetic metals Cr, Fe and Co too low in energy beside many of their compounds, so one that has been made can seem unstable, most of all where that element is among its competing phases.", "A non-collinear magnetic order, of which none was calculated, may be lower.", "r²SCAN can give a metal moments that are too large, or that the real one lacks, and can choose the wrong order."], "caution": "The crystal's structure or ground state is in some doubt; see the notes after the results.", "values": {"formation_energy_with_its_atom_put_in_its_element_eV": 2.48, "the_same_with_no_atom_moved_eV": 2.59, "element_as": "antiferromagnetic δ-Mn (space group Im-3m, lower in r²SCAN than its usual form)", "change_of_net_moment_muB": 0.9}, "structure": {"cell": {"a": 5.05, "c": 12.414}, "sites": [["Hf", "6c", 0, 0, 0.3742], ["Mn", "9d", 0.5, 0, 0.5], ["Fe", "3a", 0, 0, 0]], "relaxed_in": "r²SCAN", "starting_structure": "a calculated one from the Alexandria database"}, "ground_state": {"method": "r²SCAN", "program": "dft", "energy_above_hull_meV_per_atom": 72, "magnetic_order": "antiferromagnetic"}, "notes_on_the_results": {"notes": ["A magnetic order or a slight distortion makes its Mn atoms unlike, and this is the cheapest that was calculated.", "Relaxing moves the nearest atoms: 4 Mn by 0.02 Å inwards on average; 2 Fe by under 0.01 Å; 2 Hf by 0.05 Å outwards.", "A learned potential (PET-OMat) gave DFT its first guesses, and found no other low minimum by pushing the atoms around this vacancy. Also relaxed: another Mn, 0.17 eV higher (its largest move is Fe's 0.10 Å). That comparison is only on the relaxation's coarser k-points.", "The remaining notes are on the crystal's structure and ground state.", "In its magnetic order, a distortion strains the crystal by up to 1.1% and shifts atoms by up to 0.09 Å, which is averaged out in the structure that is given."]}, "run_times": {"this_property": ["The learned potential PET-OMat, relaxations of a supercell with a vacancy (47 atoms, 2 defect positions): 24 s on 16 vCPUs (AMD EPYC).", "r²SCAN relaxation in a fixed cell, 3 runs (3×3×3 k-mesh, spin-polarised): from 2.5 min (48 atoms, 5 steps) to 4.6 min (47 atoms, 6 steps) on 16 vCPUs, summing to 9.8 min.", "r²SCAN single point, 4 runs (spin-polarised): from 1.8 min (12 atoms, 768 k-points) to 10 min (47 atoms, 192 k-points) on 16 vCPUs, summing to 16 min.", "r²SCAN single point (12 atoms, 108 k-points, spin-polarised): 56 s on 4 vCPUs (Intel Xeon).", "Together these used 7.2 vCPU-hours.", "Its runs, timed or not, include those on the perfect crystal, but not any shared ones behind its element's energy."]}}